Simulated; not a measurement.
{"formula": "CdBeS2", "space_group": "Pna2_1", "property": "point defect", "of": {"defect": "S vacancy", "site": ["S", "4a", 0.1111, 0.1543, 0.5927]}, "method": {"name": "HSE06 supercell at one k-point, with the atoms held where r²SCAN left them after a search in PBEsol, and corrected for its size", "program": "VASP 6.6.1, with our DFT code for the band gap and the permittivities, and pydefect 0.10.1 for the correction", "known_error": "Seven anion vacancies' levels were 0.5 eV from measured ones on average."}, "notes": ["The remaining notes are on the crystal's structure and ground state.", "The gap in r²SCAN is typically 20 to 30% too narrow, by our tests."], "caution": "Some of these results are doubtful; see the notes after them.", "values": {"host_band_gap_eV": 3.6, "stable_charges": [2, 0], "transition_levels": [{"charges": "+2/0", "above_valence_band_eV": 1.65, "below_conduction_band_eV": 1.95}]}, "structure": {"cell": {"a": 6.443, "b": 7.657, "c": 6.196}, "sites": [["Cd", "4a", 0.0892, 0.1223, 0], ["Be", "4a", 0.0707, 0.6257, 0.0008], ["S", "4a", 0.0502, 0.596, 0.6592], ["S", "4a", 0.1111, 0.1543, 0.5927]], "relaxed_in": "r²SCAN", "starting_structure": "a calculated one from the Alexandria database"}, "ground_state": {"method": "r²SCAN", "program": "our DFT code", "energy_above_hull_meV_per_atom": 31, "magnetic_order": "none"}, "notes_on_the_results": {"notes": ["Charges from +2 to −2 were calculated, in a supercell of 64 atoms whose images lie 11.8 Å apart. There, at one mean-value k-point, away from Γ, VASP relaxed 15 defect structures with PBEsol, and then, with r²SCAN, the best at each charge that the defect held. A relaxation stops, often at its first step in the second functional, once it is predicted to gain under 4 meV more in the first or 8 meV in the second, and that gain is counted. One that runs out of steps may have up to 50 meV left. The size correction (after Kumagai and Oba) uses a static permittivity of 8.5 to 9.1 by axis. Of two sites it is on the one that is lowest at a charge of +2, by 0.14 eV in PBEsol. Its other charges were started only there, and on another site its levels may differ.", "VASP then ran HSE06 on five of the defect's structures and on the perfect cell, with the atoms held. Those are the states that were stable in r²SCAN or might become so, and the hybrid hasn't tested any other charge. The valence-band top is the perfect cell's highest level, moved by r²SCAN's step from its k-point to the true top, and the gap of 3.6 eV is HSE06's by our DFT code.", "As the Fermi level rises through the gap, the defect's charge goes from +2 to 0. (+2/0) lies 1.65 eV above the valence-band top and 1.95 eV below the conduction-band bottom. It takes more than one electron at once (negative U), and there the charge +1 lies 0.25 eV higher. No negative state was found to be stable in the gap (though the crossing (0/−2) lies only 0.01 eV inside the conduction band).", "Counting from the valence-band top, the study from r²SCAN's energies, in the same gap, has (+2/0) at 1.53 eV; (0/−2) at 3.60 eV.", "At a charge of +2, its 2 nearest Be (at first 2.13 Å away) move about 0.6 Å outwards, and its 2 nearest Cd (at first 2.54 Å away) move about 0.55 Å outwards. At a charge of 0, its 2 nearest Be (at first 2.13 Å away) move about 0.45 Å outwards, and its 2 nearest Cd (at first 2.54 Å away) move about 0.6 Å inwards.", "HSE06 often makes so wide a gap too narrow, by a few tenths of an eV or, in the widest, by over 2 eV, so levels may lie further from one edge or both than is given, and one just inside the true gap may be missed."]}, "run_times": {"this_property": ["Our DFT code, r²SCAN single point (16 atoms, 36 k-points): 12 s on 4 vCPUs (AMD EPYC).", "Our DFT code, HSE06 single point (16 atoms, 3×3×3 k-mesh): 41 s on 16 vCPUs (AMD EPYC).", "Our DFT code, r²SCAN single point with band energies (16 atoms, 64 k-points, bands at 4 k-points): 17 s on 4 vCPUs (AMD EPYC).", "Our DFT code, r²SCAN DFPT Γ-point phonons, permittivity and Born charges with their ground state (16 atoms, 36 k-points, further k-points of its own for the field's response): 2.8 min on 4 vCPUs (Intel Xeon 6975P-C).", "pydefect, finite-size charge corrections, 19 runs: 2 to 3 s each on 4 vCPUs (AMD EPYC), summing to 46 s.", "Its runs, timed or not, include those on the perfect crystal, and the semilocal search for the defect's structures."]}}